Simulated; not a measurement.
{"formula": "Sr5Sn3", "space_group": "I4/mcm", "property": "surface energy and work function", "of": {"face": "(0 0 1)", "terminations": ["Sn, with 2 Sr at 1.81 Å beneath it as cut", "2 Sr, with SrSn2 at 2.30 Å beneath it as cut"]}, "method": {"name": "r²SCAN on a slab", "program": "dft", "known_error": "In our r²SCAN tests, work functions were 0.2 eV too low on average and up to 0.7 (37 faces of 16 crystals), and five elements' mean surface energies within 21% of measurement; compounds' are untested."}, "notes": ["The surface stress is rough: in our test on one face of a metal, it went from 0.8 to 1.9 N/m with the mesh and the thickness.", "The cut breaks 13.5 Sr–Sn (3.64 to 4.11 Å) and 5.4 Sr–Sr (4.01 Å) bonds per nm², for the two new faces together.", "The slab's two sides differ, so its energy and stress are their means, and any pair of numbers is in the order of the terminations.", "The slab is bare and stoichiometric. A learned potential (PET-OMat) chose its cut and starting positions, from which r²SCAN relaxed it, with its middle held. A reconstruction may have been missed, and no other thickness was tried.", "The values leave out spin–orbit coupling."], "caution": "The crystal's structure or ground state is in some doubt; see the notes after the results.", "structure": {"cell": {"a": 8.608, "c": 16.438}, "sites": [["Sr", "4c", 0, 0, 0], ["Sr", "16l", 0.1787, 0.6787, 0.1401], ["Sn", "4a", 0, 0, 0.25], ["Sn", "8h", 0.3803, 0.8803, 0]], "relaxed_in": "r²SCAN", "starting_structure": "a measured one from the Crystallography Open Database", "slab": {"atoms": 32, "thickness_A": 16.4, "surface_cell": {"a": 8.61, "b": 8.61, "gamma": 90.0}}}, "values": {"mean_surface_energy_J_per_m2": 0.77, "work_function_eV": [4.15, 2.86], "mean_tensile_surface_stress_averaged_over_directions_N_per_m": -0.4, "outer_atoms_move_out_from_slab_middle_A": [{"Sn": -0.72}, {"Sr": 0.04}]}, "ground_state": {"method": "r²SCAN", "program": "dft", "energy_above_hull_meV_per_atom": 4, "magnetic_order": "none"}, "notes_on_the_results": {"notes": ["Another cut of this face gives 0.67 J/m².", "The remaining notes are on the crystal's structure and ground state.", "The ground state's bands, in r²SCAN, touch or overlap only slightly, and that functional can close a real gap.", "Spin–orbit coupling takes the ground state's density of states at the Fermi level from 0.17 to 0.12 per eV per atom."]}, "run_times": {"this_property": ["The learned potential PET-OMat, first guess at the structure, which DFT may not use (16 atoms): 8 s on 4 vCPUs (AMD EPYC).", "The learned potential PET-OMat, screening and relaxations of candidate slabs, 3 runs (at most 112 atoms): from 42 s (1 face) to 5.6 min (14 faces) on 16 vCPUs, summing to 8.2 min.", "r²SCAN relaxation in a fixed cell, 6 runs (cell with vacuum): from 37 s (32 atoms, 25 k-points, 4 steps) to 2.5 min (64 atoms, 12 k-points, 5 steps) on 16 vCPUs (AMD EPYC), summing to 10 min.", "r²SCAN single point, 10 runs: from 34 s (32 atoms, 49 k-points, cell with vacuum) to 4.9 min (32 atoms, 42 k-points, cell with vacuum) on 16 vCPUs, summing to 19 min.", "Together these used 9.9 vCPU-hours.", "These runs were for 6 cuts of its faces together."]}}